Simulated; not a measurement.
{"formula": "NaSbF6", "space_group": "Fm-3m", "property": "dielectric response", "method": {"name": "r²SCAN perturbation theory, at 0 K", "program": "dft", "known_error": "In our tests against measurements, in r²SCAN, electronic permittivities of main-group and closed-shell compounds were typically 4% too high (65 crystals)."}, "notes": ["The indices and the reflectance, at normal incidence, hold well below the gap and above the vibrations, and the polarisability is by Clausius and Mossotti's relation.", "Tensors have x along a and y in the plane of a and b, and a Born tensor is that of the atom at its site's listed position, with a row for each direction of the field.", "The listed frequencies are harmonic, at Γ and transverse, with each degenerate set given once, and a negative one is imaginary. Stability away from Γ wasn't calculated.", "The values leave out spin–orbit coupling.", "The remaining notes are on the crystal's structure and ground state.", "A real form can lie above another if it is made at high pressure or temperature. DFT can also misrank two forms, as r²SCAN puts rutile above anatase, and hcp Co above bcc.", "The gap of a halide in r²SCAN is typically 25 to 35% too narrow, by our tests."], "caution": "Some of these results are doubtful; see the notes after them.", "structure": {"cell": {"a": 8.315}, "sites": [["Na", "4a", 0, 0, 0], ["Sb", "4b", 0.5, 0.5, 0.5], ["F", "24e", 0.2726, 0, 0]], "relaxed_in": "r²SCAN", "starting_structure": "a calculated one from the Materials Project"}, "values": {"static_permittivity": null, "electronic_permittivity": 1.71, "ionic_permittivity": null, "refractive_index": 1.31, "principal_refractive_indices": [1.308, 1.308, 1.308], "birefringence": 0.0, "reflectance_below_the_gap": 0.018, "electronic_polarisability_Å3_per_formula_unit": 6.57, "static_permittivity_tensor": null, "electronic_permittivity_tensor": [[1.71, 0, 0], [0, 1.71, 0], [0, 0, 1.71]], "born_charges_e": [{"site": "Na", "mean": 1.18}, {"site": "Sb", "mean": 3.8}, {"site": "F", "mean": -0.83, "tensor": [[-1.31, 0, 0], [0, -0.59, 0], [0, 0, -0.59]]}], "infrared_active_frequencies_cm-1": [189, 275, 654], "permittivity_that_each_adds": null, "other_optical_frequencies_cm-1": [-31, 163, 266, 569, 654], "highest_polar_longitudinal_frequency_cm-1": 698}, "ground_state": {"method": "r²SCAN", "program": "dft", "energy_above_hull_meV_per_atom": 7, "magnetic_order": "none"}, "notes_on_the_results": {"notes": ["The static permittivity is too unsure to count as a result. A vibration at Γ is imaginary, at 31i cm⁻¹, so in r²SCAN the crystal would distort, unless zero-point motion or heat holds it. The ions' response holds only at a minimum. Moving the atoms along the vibration at 31i cm⁻¹ would lower the space group to I4/m, R-3 or C2/m, or further, depending on how its components are combined. As calculated, the static permittivity would be 3.24.", "The lowest optical vibration's kinetic energy is 100% F, and the highest one's 100% F.", "The structure's symmetry forbids piezoelectricity.", "The remaining notes are on the crystal's structure and ground state.", "The crystal lies 7 meV per atom above another structure of this formula, one built by analogy with a form of NaBiF₆, in space group R-3."]}, "run_times": {"this_property": ["r²SCAN DFPT Γ-point phonons, permittivity and Born charges with their ground state (8 atoms, 4×4×4 k-mesh, further k-points of its own for the field's response): 29 s on 4 vCPUs (AMD EPYC)."]}}